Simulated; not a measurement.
{"series": "Loss of OH from Ga(OH)Z2 as a radical, in the gas", "what_changes": "the ligand Z, which stays", "about": "These values are gathered from the members' own records, and the series may have further members that aren't given here. A pair of members is compared in the methods that have both. The methods disagree on it if two put it in opposite orders, each by more than any stated margin, and it's otherwise too close to tell if one is within that margin. Signs are counted likewise. A percentage is null where the mean size is within the margin. Agreement between methods doesn't show that they're right.", "quantities": [{"quantity": "the reaction's enthalpy at 298 K, in kJ/mol", "methods_and_checks": ["Single points, in Gaussian bases, on PBE0-D3(BJ) structures, with shared vibrational and spin–orbit terms. CCSD(T) is in a triple-zeta basis, with MP2's correction to quadruple zeta. A member may never have been made. The check that follows covers only the members that are marked as within it. On 36 measured main-group bond enthalpies (nearly all to H, halogens or alkyls, and none of them to Ga or In), ωB97M-V is off by a mean of 10 kJ/mol (3.1%), and passes the marks that were set beforehand."], "members": [{"member": "GaH2(OH) (Z = H)", "ωB97M-V": 447.7, "PBE0-D3(BJ)": 436.6, "r²SCAN-D4": 439.4, "ωB97M(2)": 457.4, "CCSD(T)": 456.9}, {"member": "GaMe2(OH) (Z = Me)", "ωB97M-V": 453.6, "PBE0-D3(BJ)": 441.2, "r²SCAN-D4": 443.2, "ωB97M(2)": 462.2, "CCSD(T)": 462.3}, {"member": "GaF2(OH) (Z = F)", "ωB97M-V": 409.0, "PBE0-D3(BJ)": 399.1, "r²SCAN-D4": 398.4, "ωB97M(2)": 416.7, "CCSD(T)": 424.1}, {"member": "GaCl2(OH) (Z = Cl)", "ωB97M-V": 410.5, "PBE0-D3(BJ)": 398.7, "r²SCAN-D4": 400.2, "ωB97M(2)": 421.3, "CCSD(T)": 423.1}, {"member": "Ga(NMe2)2(OH) (Z = NMe2, dimethylamido)", "ωB97M-V": 434.9, "PBE0-D3(BJ)": 419.9, "r²SCAN-D4": 414.2, "ωB97M(2)": 441.3, "CCSD(T)": 442.6}, {"member": "Ga(OH)3 (Z = OH, hydroxo)", "ωB97M-V": 419.9, "PBE0-D3(BJ)": 408.4, "r²SCAN-D4": 405.2, "ωB97M(2)": 428.3, "CCSD(T)": 433.2}], "agreement": {"margin": 4.0, "all methods": {"on_each_member's_sign": {"agree": 6, "disagree": 0}, "on_each_pair's_order": {"agree": 13, "disagree": 0, "too_close_to_tell": 2}}, "PBE0-D3(BJ) against ωB97M-V": {"on_each_member's_sign": {"agree": 6, "disagree": 0}, "on_each_pair's_order": {"agree": 14, "disagree": 0, "too_close_to_tell": 1}, "mean_difference": -11.9, "mean_absolute_difference_as_percent_of_the_mean_size": 2.8, "mean_absolute_difference_in_changes_between_members_as_percent_of_their_mean_size": 8.5}, "r²SCAN-D4 against ωB97M-V": {"on_each_member's_sign": {"agree": 6, "disagree": 0}, "on_each_pair's_order": {"agree": 13, "disagree": 0, "too_close_to_tell": 2}, "mean_difference": -12.5, "mean_absolute_difference_as_percent_of_the_mean_size": 2.9, "mean_absolute_difference_in_changes_between_members_as_percent_of_their_mean_size": 21.6}, "ωB97M(2) against ωB97M-V": {"on_each_member's_sign": {"agree": 6, "disagree": 0}, "on_each_pair's_order": {"agree": 14, "disagree": 0, "too_close_to_tell": 1}, "mean_difference": 8.6, "mean_absolute_difference_as_percent_of_the_mean_size": 2.0, "mean_absolute_difference_in_changes_between_members_as_percent_of_their_mean_size": 8.1}, "CCSD(T) against ωB97M-V": {"on_each_member's_sign": {"agree": 6, "disagree": 0}, "on_each_pair's_order": {"agree": 14, "disagree": 0, "too_close_to_tell": 1}, "mean_difference": 11.1, "mean_absolute_difference_as_percent_of_the_mean_size": 2.6, "mean_absolute_difference_in_changes_between_members_as_percent_of_their_mean_size": 15.5}}}, {"quantity": "the length of the bond that breaks, in Å", "methods_and_checks": ["Relaxed in PBE0-D3(BJ), in the DFT code. On 33 measured gas-phase bond lengths, PBE0-D3(BJ) is off by a mean of 0.009 Å (0.5%), and passes the marks that were set beforehand."], "members": [{"member": "GaH2(OH) (Z = H)", "PBE0-D3(BJ)": 1.781}, {"member": "GaMe2(OH) (Z = Me)", "PBE0-D3(BJ)": 1.796}, {"member": "GaF2(OH) (Z = F)", "PBE0-D3(BJ)": 1.748}, {"member": "GaCl2(OH) (Z = Cl)", "PBE0-D3(BJ)": 1.756}, {"member": "Ga(NMe2)2(OH) (Z = NMe2, dimethylamido)", "PBE0-D3(BJ)": 1.786}, {"member": "Ga(OH)3 (Z = OH, hydroxo)", "PBE0-D3(BJ)": 1.766}]}]}